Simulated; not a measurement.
{"formula": "Ac2CuIrO8", "space_group": "P-1", "property": "relaxed structure and formation energy", "method": {"name": "r²SCAN", "program": "The DFT code, and the DFT code for spin–orbit coupling, in r²SCAN's locally collinear form", "known_error": "On oxides and halides in our tests, it missed measured formation enthalpies by 0.07 eV per atom and volumes by 1% on average."}, "notes": ["DFT took every step of the relaxation. No distortion of lower symmetry was looked for, except any that an order of spins or orbitals brings, so the crystal may be unstable against one.", "The values with spin–orbit coupling rest on a further run, with no atom moved and the spins started along c. All the others leave it out.", "The hull is built from a list of measured and predicted phases of these elements, in the same method. Most of those were relaxed by a learned potential and then loosely by DFT, which in a few left the potential's cell as it was.", "In our tests the cohesive energies of 22 transition metals missed by 0.4 eV per atom on average, and a compound carries its elements' errors in proportion.", "A label such as O1 counts that element's sites, in the structure's order.", "The formation energy is relative to fcc Cu, fcc Ac, fcc Ir and O₂ molecules.", "Our list of phases has no other structure of this formula, so none was compared.", "r²SCAN binds monovalent Cu in oxides too weakly against divalent Cu and the metal, by about 0.1 eV for each Cu atom in our test against measurement. So it makes Cu₂O unstable against CuO and Cu, though the real one is stable.", "Actinium has no stable isotope, so this crystal is radioactive.", "Its gap is called direct or indirect in the zone of the magnetic cell, which is twice as large as the crystal's primitive cell and folds its bands.", "Its two gaps alone don't show whether spin–orbit coupling has inverted the bands.", "The magnetic orders were compared without spin–orbit coupling, which is strong on Ir, and can change which is lowest.", "r²SCAN can choose the wrong magnetic order, or give one to a crystal that really has none."], "caution": "Some of these results are doubtful; see the notes after them.", "values": {"formation_energy_eV_per_atom": -1.899, "energy_above_hull_meV_per_atom": 105, "cohesive_energy_eV_per_atom": 5.3, "band_gap_eV": 0.08, "gap_is_direct": false, "least_direct_gap_eV": 0.1, "density_g_per_cm3": 7.23, "volume_Å3_per_atom": 16.05, "magnetic_order": "antiferromagnetic", "kind_of_order_is_decided_in_this_method": true, "net_moment_μB_per_formula_unit": 0.0, "formation_energy_with_spin_orbit_eV_per_atom": -1.906, "band_gap_with_spin_orbit_eV": 0.12, "dimensions_of_bonding": 3, "is_polar": false, "nearest_neighbours_Å": {"Cu–O": 1.8, "Ir–O": 1.89, "Ac–O": 2.45}, "neighbours": {"Cu": "4 O (2 at 1.80 and 2 at 1.84 Å) [CuO₄ square]", "Ac": "7 O at 2.45 to 2.63 Å", "Ir": "6 O (2 at 1.89, 2 at 1.90 and 2 at 1.91 Å) [IrO₆ octahedron]", "O1": "1 Cu at 1.84 Å, 1 Ir at 1.91 Å (Cu–O–Ir 116°) and 1 Ac at 2.62 Å", "O2 and O3": "1 Ir at 1.89 to 1.90 Å and 2 Ac at 2.53 to 2.63 Å", "O4": "1 Cu at 1.80 Å and 2 Ac at 2.45 and 2.47 Å"}, "shortest_distances_of_other_pairs_Å": {"Cu–Ir": 3.19, "Ac–Ir": 3.54, "Cu–Ac": 3.67}, "lowest_mixture_of_other_formulas": [{"formula": "Ac2IrO6", "space_group": "P2_1/c", "share_of_atoms": 0.45, "formation_energy_eV_per_atom": -2.481, "structure_is_from": "Alexandria"}, {"formula": "AcCuO3", "space_group": "Pm-3m", "share_of_atoms": 0.333, "formation_energy_eV_per_atom": -2.277, "structure_is_from": "the Materials Project"}, {"formula": "CuIr2O6", "space_group": "P4_2/mnm", "share_of_atoms": 0.15, "formation_energy_eV_per_atom": -0.84, "structure_is_by_analogy": true}, {"formula": "O2", "space_group": "C2/m", "share_of_atoms": 0.067, "formation_energy_eV_per_atom": -0.028, "structure_is_from": "the Materials Project"}], "energy_above_that_mixture_meV_per_atom": 105, "lower_form_from_a_second_start": {"space_group": "P-1", "cell": {"a": 4.93, "b": 5.416, "c": 6.811, "alpha": 86.18, "beta": 88.1, "gamma": 70}, "sites": [["Cu", "1a", 0, 0, 0], ["Ac", "2i", 0.3336, 0.3887, 0.2528], ["Ir", "1b", 0, 0, 0.5], ["O", "2i", 0.1972, -0.0404, 0.2362], ["O", "2i", 0.1975, 0.6386, 0.5605], ["O", "2i", 0.2871, 0.0834, 0.6125], ["O", "2i", 0.2084, 0.6653, -0.0488]]}}, "structure": {"cell": {"a": 5.595, "b": 5.945, "c": 6.382, "alpha": 80.22, "beta": 83.34, "gamma": 67.19}, "sites": [["Cu", "1a", 0, 0, 0], ["Ac", "2i", 0.3865, 0.3426, 0.2773], ["Ir", "1b", 0, 0, 0.5], ["O", "2i", 0.1404, 0.0651, 0.219], ["O", "2i", 0.2364, 0.6698, 0.5236], ["O", "2i", 0.2466, 0.0883, 0.6124], ["O", "2i", 0.2626, 0.7035, 0.0038]], "relaxed_in": "r²SCAN", "before_relaxation": {"source": "a calculated one from the Alexandria database", "space_group": "P-1", "cell": {"a": 5.559, "b": 5.782, "c": 6.594, "alpha": 80.35, "beta": 84.47, "gamma": 69.27}, "sites": [["Cu", "1a", 0, 0, 0], ["Ac", "2i", 0.4002, 0.3409, 0.2742], ["Ir", "1b", 0, 0, 0.5], ["O", "2i", 0.1338, 0.074, 0.2224], ["O", "2i", 0.2335, 0.6642, 0.5201], ["O", "2i", 0.2566, 0.0912, 0.6084], ["O", "2i", 0.2681, 0.703, 0.0062]]}}, "notes_on_the_results": {"notes": ["Through its 4 O, Cu shares corners with 6 Ac and 2 Ir. Through its 7 O, Ac shares edges with 3 Ac and 2 Ir, and corners with 3 Cu and 1 Ir. Through its 6 O, Ir shares edges with 4 Ac, and corners with 2 Cu and 2 Ac.", "Started from a learned potential's guess instead, DFT relaxes the crystal into another form, with space group P-1 and 14.21 Å³ per atom, which is 4 meV per atom lower. That form is antiferromagnetic, with moments of up to 0.53 μB within atomic spheres.", "Neighbours in that form: Cu has 4 O (2 at 1.80 and 2 at 1.87 Å) [CuO₄ square]. Ac has 10 O at 2.43 to 3.16 Å [1 more O at 3.54 Å]. Ir has 6 O (2 at 1.83, 2 at 1.89 and 2 at 2.00 Å) [IrO₆ octahedron]. O1 has 1 Cu at 1.87 Å, 1 Ir at 2.00 Å (Cu–O–Ir 123°) and 2 Ac at 2.64 and 2.93 Å. O2 has 1 Ir at 1.89 Å and 3 Ac (1 at 2.52, 1 at 2.63 and 1 at 2.92 Å). O3 has 1 Ir at 1.83 Å and 2 Ac at 2.72 and 2.91 Å. O4 has 1 Cu at 1.80 Å and 3 Ac (1 at 2.43, 1 at 2.55 and 1 at 3.16 Å). The shortest Cu–Ir distance is 3.41 Å, Ac–Ir 3.42 Å and Cu–Ac 3.51 Å.", "The other values and the later notes are of the crystal, and not of that form.", "Without a U, the gap in r²SCAN of a compound with moments on an open d shell can be several times too narrow.", "The two runs' gaps are 0.12 eV with the coupling and 0.09 eV without it. The gap with the coupling is given as it stands, so its difference from the ground state's own gap includes the change of PAW data. The spins' common axis was held where it started, and another may be lower in energy.", "With spin–orbit coupling, Ir's spin density can point many ways within each atom, and r²SCAN has no unique form for that. The run with it takes the locally collinear form, which follows the spin's direction at each point. The gap and Ir's spin can depend strongly on that choice, and on the code. The projected form, which is the DFT code's default and takes only the spin along one axis, tends to give narrower gaps, and the multicollinear form wider ones. None is known to be the most accurate. We haven't tested this form's energies or densities of states against another code."]}, "run_times": {"relaxation_and_ground_state": ["The learned potential PET-MAD, first guess at the structure, which DFT may not use (12 atoms): 18 s on 4 vCPUs (Intel Xeon).", "r²SCAN single point, 2 runs (12 atoms, spin-polarised): 32 s (60 k-points) and 52 s (48 k-points) on 4 vCPUs.", "r²SCAN single point, 39 runs: from 9 s (12 atoms, 168 k-points, light settings) to 7.5 min (24 atoms, 288 k-points, spin-polarised) on 16 vCPUs, summing to 53 min.", "r²SCAN relaxation, 7 runs (spin-polarised): from 1.9 min (12 atoms, 80 k-points, 6 steps) to 14 min (12 atoms, 240 k-points, 21 steps) on 16 vCPUs, summing to 45 min.", "r²SCAN single point with band energies, 3 runs (24 atoms, 256 k-points, spin-polarised): from 6.8 min (bands at 15 k-points) to 17 min (bands at 373 k-points) on 16 vCPUs (Intel Xeon), summing to 31 min.", "r²SCAN single point with band energies (24 atoms, 90 k-points, bands at 12 k-points, spin-polarised): 72 s on 16 vCPUs (Intel Xeon).", "r²SCAN+SOC single point with band energies (24 atoms, 90 k-points, bands at 12 k-points, with a search for the band edges over many further k-points): 14 min on 16 vCPUs (Intel Xeon).", "Together these used 38 vCPU-hours."]}}